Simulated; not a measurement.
{"formula": "Ca2Sb2O7", "space_group": "Imma", "property": "point defect", "of": {"defect": "Sb on Ca's site", "site": ["Ca", "4a", 0, 0, 0]}, "method": {"name": "r²SCAN supercell at one k-point, searched from several starting structures in PBEsol, corrected for its size, and set against HSE06's band edges", "program": "VASP 6.6.1, with our DFT code for the band edges and the permittivity, and pydefect 0.10.1 for the correction", "known_error": "This sort of defect wasn't checked systematically, but donors' levels deeper than 0.1 eV were 0.4 eV from measured ones on average, and anion vacancies' 0.6 eV; formation energies were 0.5 eV off for Schottky and Frenkel pairs, nearly all in halides, and a like calculation of neutral oxygen vacancies was 0.8 eV off."}, "notes": ["The remaining notes are on the crystal's structure and ground state.", "The gap in r²SCAN is typically 20 to 30% too narrow, by our tests."], "caution": "Some of these results are doubtful; see the notes after them.", "structure": {"cell": {"a": 7.314, "b": 10.228, "c": 7.479}, "sites": [["Ca", "4a", 0, 0, 0], ["Ca", "4c", 0.25, 0.25, 0.25], ["Sb", "4b", 0, 0, 0.5], ["Sb", "4d", 0.25, 0.25, 0.75], ["O", "4e", 0, 0.25, 0.8472], ["O", "8h", 0, 0.0938, 0.2713], ["O", "16j", 0.2086, 0.1182, 0.5634]], "relaxed_in": "r²SCAN", "starting_structure": "a calculated one from the Materials Project"}, "values": {"host_band_gap_eV": 3.78, "stable_charges": [3, 1], "further_charges_may_be_stable": true, "transition_levels": [{"charges": "+3/+1", "above_valence_band_eV": 1.69, "below_conduction_band_eV": 2.1}], "formation_energy_with_fermi_level_at_valence_band_top_eV": {"+3": -5.38, "+2": -3.67, "+1": -2.01}, "formation_energy_with_fermi_level_in_mid_gap_eV": -0.12, "growth_for_these_energies": {"favours_the_defect": "most", "chemical_potentials_from_elements_at_0_K_eV": {"Sb": -0.31, "Ca": -5.19}, "in_equilibrium_with": ["solid CaSb₂O₆ from the Materials Project", "solid Sb₂O₃ from the Materials Project"]}, "opposite_growth": {"chemical_potentials_from_elements_at_0_K_eV": {"Sb": -3.79, "Ca": -5.34}, "in_equilibrium_with": ["O₂ gas at 1000 K and 1 bar", "solid CaO from the Materials Project"], "adds_to_formation_energy_eV": 3.33}, "capture_of_a_carrier": {"charge_before": 3, "captures": "electron", "zero_phonon_line_eV": 2.06, "relaxation_energy_eV": 1.08, "mean_phonon_energy_meV": 52, "huang_rhys_factor": 20.8, "classical_barrier_to_nonradiative_capture_eV": 0.23, "emission_peak_if_radiative_eV": 0.99, "emission_width_at_300_K_eV": 0.64}}, "ground_state": {"method": "r²SCAN", "program": "our DFT code", "energy_above_hull_meV_per_atom": 0, "magnetic_order": "none"}, "notes_on_the_results": {"notes": ["Charges from +3 to +1 were calculated, in a supercell of 88 atoms whose images lie 10.5 Å apart. There, at one mean-value k-point, away from Γ, VASP relaxed 13 defect structures with PBEsol, and then, with r²SCAN, the best at each charge that the defect held. A relaxation stops, often at its first step in the second functional, once it is predicted to gain under 4 meV more in the first or 8 meV in the second, and that gain is counted. One that runs out of steps may have up to 50 meV left. The size correction (after Kumagai and Oba) uses a static permittivity of 12 to 21 by axis. Of two sites it is on the one that is lowest at a charge of +3, by 0.41 eV in PBEsol. Its other charges were started only there, and on another site its levels may differ.", "Aligned by the mean electrostatic potential, HSE06's valence-band top lies 0.84 eV below r²SCAN's, and its conduction-band bottom 0.29 eV above r²SCAN's, whose gap is 2.65 eV with the supercell's settings. These values leave out spin–orbit coupling, which hardly changes the ground state's gap. Unless it is said below, a deep level stays put while those edges move, so its depth changes by that edge's shift.", "The level (+3/+1) takes more than one electron at once, but there the charge +2 lies 0.03 eV higher, so near that a negative U isn't shown.", "At a charge of +3, it has 7 O at 1.93 to 2.38 Å, where Ca had 6 O at 2.24 to 2.50 Å, and lies 0.3 Å off the site. At a charge of +1, it has 7 O at 2.14 to 2.59 Å, where Ca had 6 O at 2.24 to 2.50 Å.", "At a charge of +3 the defect can capture an electron from the conduction-band bottom, which frees 2.06 eV. The atoms then move, by 2.1 amu^½ Å in mass-weighted distance, and give 1.08 eV to phonons, so the emission peaks at 0.99 eV. Of that relaxation, 0.34 eV is the correction for the cell's size, mostly for the ions' polarisation beyond it. The motion and its forces are only those within the cell. By the forces that set off that motion, the phonons' mean energy is 52 meV, and so the Huang–Rhys factor is 21. That makes the band 0.56 eV wide at half its height in the cold, and 0.64 eV at 300 K. The two states' parabolas cross 0.23 eV up, which is the classical barrier to capture without light. Any error in HSE06's gap passes into these energies. This capture is at the level (+3/+2), 1.72 eV above the valence-band top and 2.06 eV below the conduction-band bottom. That isn't among the levels above, since the state at a charge of +2 misses being stable by 0.03 eV where it comes nearest. In that state, with one unpaired electron and 67% of the atoms' spin on one Sb and two O, it has 7 O at 2.05 to 2.51 Å, where Ca had 6 O at 2.24 to 2.50 Å, and lies 0.3 Å off the site. Stiff modes rule the phonons' mean energy, so the Huang–Rhys factor is a lower bound. In our tests in GaN, this method's emission peaks were 0.15 to 0.9 eV too low.", "No run was made at a negative charge, since the search stops where PBEsol shows no level of the defect's own for more electrons, so such a state isn't ruled out. No search was made for a distortion that traps its electron on the host's atoms, and one so light is taken to stay free.", "No charge more negative than +1 was calculated. The defect may rearrange again to take more carriers, so which of those are stable isn't known.", "These numbers aren't settled, and are only for information. With the Fermi level at the valence-band top, the formation energy came out at 1.75 eV at a charge of 0. Counted from the valence-band top, the runs put the level (+1/0) at 3.76 eV.", "O₂ is taken as no richer than at 1000 K and 1 bar, and all else is at 0 K. With the Fermi level less than 2.01 eV above the valence-band top its energy is below zero, so it would form until it had pushed the Fermi level back.", "Only the nearest neighbours are listed, so longer bonds may be left out. HSE06 often makes so wide a gap too narrow, by a few tenths of an eV or, in the widest, by over 2 eV, so levels may lie further from one edge or both than is given, and one just inside the true gap may be missed. The edges' error also passes into the formation energies of charged states, and of those with a shallow or localised carrier.", "The remaining notes are on the crystal's structure and ground state.", "Only estimates put some other structures of this formula higher, so one may still be lower. They rest partly on a stored DFT result in our DFT code's r²SCAN+rVV10, shifted by a fit to the scale of our DFT code's r²SCAN, and partly on structures that a learned potential relaxed, and DFT didn't."]}, "run_times": {"this_property": ["Our DFT code, r²SCAN single point (22 atoms, 45 k-points): 6 s on 4 vCPUs (Intel Xeon 6975P-C).", "Our DFT code, HSE06 single point with band energies (22 atoms, 45 k-points, bands at 2 k-points): 1.9 min on 16 vCPUs (AMD EPYC).", "Our DFT code, r²SCAN single point with band energies (22 atoms, 4×4×4 k-mesh, bands at 4 k-points): 14 s on 4 vCPUs (Intel Xeon 6975P-C).", "Our DFT code, r²SCAN DFPT Γ-point phonons, permittivity and Born charges with their ground state (22 atoms, 45 k-points, further k-points of its own for the field's response): 55 s on 16 vCPUs (AMD EPYC).", "pydefect, finite-size charge corrections, 18 runs: 2 to 3 s each on 4 vCPUs, summing to 43 s.", "Its runs, timed or not, include those on the perfect crystal, and any on an element, but not those behind its hull of competing phases."]}}